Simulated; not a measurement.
{"formula": "RbTl2CuBr5", "space_group": "I4cm", "property": "magnetic ground state among collinear orders", "method": {"name": "r²SCAN+U+rVV10 (U = 3 eV on Cu)", "program": "dft", "known_error": "It can choose the wrong order, or give one to a crystal that really has none, and on three antiferromagnets of divalent Cu in our tests, r²SCAN with a U made the strongest coupling 1.3 to 1.9 times the measured one. Its competing phases and elements may have used any of our builds. Put on one zero, their energies agreed within 0.13 meV per atom in nine of ten, but about one magnetic run in fifty ended in another state."}, "notes": ["The moments are spins alone, and a site's is that within a sphere whose radius is about 0.4 of its atom's shortest bond.", "A label such as Br2 counts that element's sites, in the structure's order.", "The values with spin–orbit coupling rest on a further run, with no atom moved and the spins started along c. All the others leave it out.", "With a U, an order of the d orbitals can distort a crystal far more than it really does."], "caution": "Some of these results are doubtful; see the notes after them.", "structure": {"cell": {"a": 8.589, "c": 14.901}, "sites": [["Rb", "4a", 0, 0, 0], ["Tl", "8c", 0.1582, 0.6582, 0.2487], ["Cu", "4b", 0.5, 0, 0.4987], ["Br", "4a", 0, 0, 0.2487], ["Br", "8c", 0.1499, 0.6499, 0.8969], ["Br", "8c", 0.153, 0.653, 0.6026]], "relaxed_in": "r²SCAN+U+rVV10 (U = 3 eV on Cu)", "starting_structure": "a calculated one from the Alexandria database"}, "values": {"magnetic_order": "antiferromagnetic", "kind_of_order_is_decided_in_this_method": false, "net_moment_μB_per_formula_unit": 0.0, "site_moments_μB": {"Tl": [0.03, -0.03], "Cu": [0.34, -0.34], "Br2": [0.08, -0.08], "Br3": [0.05, -0.05, 0.02, -0.02]}, "with_spin_orbit": {"sizes_of_spin_moments_μB": {"Cu": 0.31}}, "without_it_on_the_same_k_points": {"sizes_of_spin_moments_μB": {"Cu": 0.34}}, "list_of_orders": [{"order": "the ground state's order (spins opposed in half of the Cu–Cu pairs at 6.07 Å and none at 7.46 Å)", "energy_meV_per_magnetic_atom": -0.1}, {"order": "parallel spins", "energy_meV_per_magnetic_atom": 0}, {"order": "spins opposed in none of the Cu–Cu pairs at 6.07 Å and all at 7.46 Å", "energy_meV_per_magnetic_atom": 0.2}, {"order": "spins opposed in half of the Cu–Cu pairs at 6.07 Å and half at 7.46 Å", "energy_meV_per_magnetic_atom": 1.5}, {"order": "spins opposed in all of the Cu–Cu pairs at 6.07 Å and none at 7.46 Å", "energy_meV_per_magnetic_atom": 2.2}]}, "ground_state": {"method": "r²SCAN+U+rVV10", "program": "dft", "energy_above_hull_meV_per_atom": 22}, "notes_on_the_results": {"notes": ["By their coarse meshes of k-points, the list's energies can be several meV off.", "The crystal's structure is within 0.1 Å of space group I4/mcm.", "The crystal's relaxation began in space group I4/mcm with 18 atoms in the primitive cell, and didn't keep that symmetry.", "The magnetic order is undecided, since the lowest states are too close to rank with confidence. One of them has a net moment of 1.0 μB per formula unit, and the values are for another. Spins are opposed in half of the Cu–Cu pairs at 6.07 Å and in none at 7.45 Å. The spins form alternating (110) layers, 6.1 Å apart.", "This is the lowest state found from eight collinear starts. The list's distances and energies, per Cu, are from rougher runs with fewer k-points, on the structure relaxed from parallel spins. With the two compared states relaxed and with the full k-points, this state lies 0.4 meV per Cu below parallel spins. The list leaves out further states, from +4.3 up.", "The electrons with a U may settle in several states, and this is the lowest that a search found in this cell. The orbitals with a U have less symmetry than the starting structure, and the atoms were free to follow. A run that starts from free atoms' orbitals, with high parallel spins, ends instead in another metallic state. That lies 5 meV per atom above the lowest state that a search of the orbitals finds, with both on a starting guess that a learned potential had relaxed and DFT hadn't.", "The ground state's Fermi level lies about 0.2 eV below a gap of about 3.5 eV, with 4 holes between them for every 36 atoms.", "The crystal comes out as a metal with its U, which suits insulators: a U favours moments, and an order of charges or orbitals that would open a gap can be missed.", "Spin–orbit coupling takes the ground state's density of states at the Fermi level from 0.35 to 0.43 per eV per atom."]}}